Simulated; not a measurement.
{"formula": "YNiC2", "space_group": "Amm2", "property": "relaxed structure and ground state", "method": {"name": "BEEF-vdW", "program": "VASP 6.6.1", "in_general": "The crystal is relaxed with density functional theory in VASP, a plane-wave PAW code, using BEEF-vdW, a nonlocal van der Waals functional that was trained on molecules, solids and surfaces, with spin. DFT starts from a learned potential's guess (PET-MAD or PET-OMat) where that lies near the starting structure, and from the starting structure too where the guess goes far. A few collinear magnetic orders are tried wherever a moment survives, and the relaxation keeps the starting symmetry unless such an order lowers it. All this is at 0 K, for perfectly ordered crystals, without zero-point energy, spin–orbit coupling or a Hubbard U. VASP gives the energies, forces and stresses, and our own optimiser moves the atoms and the cell, with the stress corrected for the finite cutoff."}, "values": {"volume_Å3_per_atom": 12.34, "density_g_per_cm3": 5.77, "formation_energy_eV_per_atom": -0.33, "band_gap_eV": 0.0, "magnetic_order": "none"}, "structure": {"cell": {"a": 3.602, "b": 4.527, "c": 6.053}, "sites": [["Y", "2a", 0, 0, 0], ["Ni", "2b", 0.5, 0, 0.3881], ["C", "4e", 0.5, 0.151, 0.6991]], "relaxed_in": "BEEF-vdW", "starting_structure": "a calculated one from the Materials Project", "before_relaxation": {"space_group": "Amm2", "cell": {"a": 3.611, "b": 4.486, "c": 5.982}, "sites": [["Y", "2a", 0, 0, 0], ["Ni", "2b", 0.5, 0, 0.3897], ["C", "4e", 0.5, 0.1526, 0.6999]]}}, "notes_on_the_results": {"notes": ["Relaxed YNiC₂: space group Amm2, 4 atoms in the primitive cell, 12.34 Å³ per atom, 5.77 g/cm³", "Neighbours: Y has 8 C (4 at 2.65 and 4 at 2.68 Å) and 6 Ni (2 at 2.96 and 4 at 2.97 Å). Ni has 4 C (2 at 1.95 and 2 at 2.00 Å) and 6 Y (2 at 2.96 and 4 at 2.97 Å). C has 1 C at 1.37 Å, 2 Ni at 1.95 and 2.00 Å and 4 Y (2 at 2.65 and 2 at 2.68 Å). The shortest Y–Y distance is 3.60 Å and Ni–Ni 3.60 Å.", "Formation energy: −0.330 eV per atom, from hcp Y (space group P6_3/mmc), ferromagnetic fcc Ni (space group Fm-3m) and graphite (space group P6_3/mmc).", "Magnetism: no moments. No lower state came from starting with parallel spins.", "Band gap (BEEF-vdW): none, so it is a metal. The density of states at the Fermi level, averaged over about 0.1 eV, is 0.31 per eV per atom."]}, "run_times": {"this_calculation": ["VASP, BEEF-vdW single point, 3 runs (4 atoms, light settings): from 29 s (105 k-points, spin-polarised) to 87 s (504 k-points) on 16 vCPUs (AMD EPYC), summing to 2.8 min.", "The learned potential PET-OMat, finite-difference Hessian to precondition DFT's relaxation, 2 runs (4 atoms): 9 to 11 s each on 4 vCPUs (AMD EPYC).", "VASP, BEEF-vdW relaxation, 2 runs (4 atoms): 2.1 min (392 k-points, 5 steps) and 7.4 min (2,352 k-points, 3 steps) on 16 vCPUs (AMD EPYC).", "VASP, BEEF-vdW single point with band energies (4 atoms, 972 k-points, bands at 352 k-points): 2.7 min on 16 vCPUs (AMD EPYC).", "Together these used 4.0 vCPU-hours."]}}